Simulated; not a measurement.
{"formula": "BiVO4", "space_group": "I4_1/a", "property": "relaxed structure and ground state", "method": {"name": "MS2", "program": "VASP 6.6.1", "in_general": "The crystal is relaxed with density functional theory in VASP, a plane-wave PAW code, using MS2, a meta-GGA functional, with spin. DFT starts from a learned potential's guess (PET-MAD or PET-OMat) where that lies near the starting structure, and from the starting structure too where the guess goes far. A few collinear magnetic orders are tried wherever a moment survives, and the relaxation keeps the starting symmetry unless such an order lowers it. All this is at 0 K, for perfectly ordered crystals, without zero-point energy, spin–orbit coupling, a Hubbard U or long-range dispersion forces. VASP gives the energies, forces and stresses, and our own optimiser moves the atoms and the cell, with the stress corrected for the finite cutoff. In our tests, runs on one structure settled in states up to 0.17 eV per atom apart, and volumes were up to 8% too small.", "caveats": ["Spin–orbit coupling, which is left out, may narrow this gap. In our tests on 266 insulators with bismuth, pooled over methods from PBE and r²SCAN to hybrids and G₀W₀, it took 0.45 eV off the gap in the median, and up to 1.7."]}, "structure": {"origin_choice": 2, "cell": {"a": 5.113, "c": 11.597}, "sites": [["Bi", "4a", 0, 0.25, 0.125], ["V", "4b", 0, 0.25, 0.625], ["O", "16f", 0.1401, -0.0008, 0.2959]], "relaxed_in": "MS2", "starting_structure": "a calculated one from the Materials Project", "before_relaxation": {"space_group": "I4_1/a", "origin_choice": 2, "cell": {"a": 5.122, "c": 11.592}, "sites": [["Bi", "4a", 0, 0.25, 0.125], ["V", "4b", 0, 0.25, 0.625], ["O", "16f", 0.141, 0, 0.2959]]}}, "values": {"volume_Å3_per_atom": 12.63, "density_g_per_cm3": 7.1, "formation_energy_eV_per_atom": -1.995, "band_gap_eV": 2.29, "least_direct_gap_eV": 2.36, "magnetic_order": "none"}, "measured": ["Measured at 295 K, in space group C2/c: a = 7.247 Å, b = 11.697 Å, c = 5.090 Å and β = 134.22° (Sleight et al., Materials Research Bulletin, 1979; COD 9013437). The relaxed volume is 1.9% smaller. The relaxed crystal is more symmetric than the measured one: its cell's shape differs by strains of up to 1.2%, and its atoms are displaced by up to 0.10 Å."], "notes_on_the_results": {"notes": ["Relaxed BiVO₄: space group I4_1/a, 12 atoms in the primitive cell, 12.63 Å³ per atom, 7.10 g/cm³", "Neighbours: Bi has 8 O (4 at 2.42 and 4 at 2.47 Å) [BiO₈ triangular dodecahedron]. V has 4 O at 1.73 Å [VO₄ tetrahedron, angles 106 to 116°]. O has 1 V at 1.73 Å and 2 Bi at 2.42 and 2.47 Å. The shortest Bi–V distance is 3.62 Å, Bi–Bi 3.87 Å and V–V 3.87 Å.", "Formation energy: −1.995 eV per atom, from rhombohedral Bi (space group R-3m), bcc V (space group Im-3m) and O₂ molecules.", "Magnetism: no moments survive from a start with parallel spins.", "Band gap (MS2): 2.29 eV, indirect, from a point near k = (0.33, 0.34, 0) to a point near k = (0.09, 0.5, 0). The least direct gap is 2.36 eV, at a point near k = (0.08, 0.46, 0.01). Spin–orbit coupling, which is left out, may narrow this gap. In our tests on 266 insulators with bismuth, pooled over methods from PBE and r²SCAN to hybrids and G₀W₀, it took 0.45 eV off the gap in the median, and up to 1.7. Here k is in the reciprocal axes of the conventional cell."]}, "run_times": {"this_calculation": ["The learned potential PET-OMat, first guess at the structure, which DFT may not use (12 atoms): 10 s on 4 vCPUs (AMD EPYC).", "VASP, MS2 single point, 2 runs (12 atoms): 3.8 min (32 k-points, spin-polarised, light settings) and 4.1 min (128 k-points) on 4 vCPUs.", "The learned potential PET-OMat, finite-difference Hessian to precondition DFT's relaxation (12 atoms): 12 s on 4 vCPUs (AMD EPYC).", "VASP, MS2 relaxation (12 atoms, 32 k-points, 4 steps): 8.2 min on 16 vCPUs (AMD EPYC).", "VASP, MS2 single point with band energies (12 atoms, 75 k-points, bands at 170 k-points): 18 min on 16 vCPUs (AMD EPYC).", "Together these used 7.5 vCPU-hours."]}}